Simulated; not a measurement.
{"formula": "Ag3ClF3", "space_group": "P-1", "property": "refractive index and optical absorption", "method": {"name": "r²SCAN by independent particles, moved to HSE06's gap, without excitons, local fields, phonons or spin–orbit coupling", "program": "dft", "known_error": "We have no test on magnets, and in our tests on 54 other crystals with direct gaps over 1.2 eV, it missed the refractive index measured below the gap by 3% on average."}, "notes": ["The onsets share the error of HSE06's gap. We have no test on such magnets, and in our tests on 44 magnetic insulators of 3d metals HSE06 missed the measured gap by 0.7 eV on average.", "Coordinates of k are in the reciprocal axes of the conventional cell.", "The remaining notes are on the crystal's structure and ground state.", "r²SCAN can choose the wrong magnetic order, or give one to a crystal that really has none."], "caution": "Some of these results are doubtful; see the notes after them.", "values": {"refractive_index_at_long_wavelengths": 2.76, "electronic_permittivity": 8.14, "refractive_index_at_589_nm": 1.61, "refractive_index_at_589_nm_by_polarisation": {"at 35° from b": 1.44, "at 15° from c": 1.7, "at 42° from a": 1.72}, "birefringence_at_long_wavelengths": 1.618, "birefringence_at_589_nm": 0.279, "abbe_number": null, "onset_of_direct_absorption_at_1_per_μm_eV": 1.24, "onset_above_band_gap_eV": 0.09, "onset_of_direct_absorption_at_10_per_μm_eV": 1.27, "direct_absorption_at_589_nm_per_μm": 39, "efficiency_of_an_ideal_solar_cell_0.5_μm_thick_by_direct_absorption_percent": 29.9}, "structure": {"cell": {"a": 3.506, "b": 6.337, "c": 10.969, "alpha": 84.48, "beta": 90.39, "gamma": 79.08}, "sites": [["Ag", "2i", 0.1447, 0.1942, 0.2702], ["Ag", "2i", 0.1792, 0.2006, 0.8901], ["Ag", "2i", 0.5804, 0.3053, 0.5873], ["Cl", "2i", 0.4298, 0.5149, 0.1955], ["F", "2i", -0.0719, 0.6852, 0.5583], ["F", "2i", 0.2308, 0.0669, 0.0972], ["F", "2i", 0.1818, 1.0649, 0.6824]], "relaxed_in": "r²SCAN", "starting_structure": "a calculated one from the Alexandria database"}, "ground_state": {"method": "r²SCAN", "program": "dft", "energy_above_hull_meV_per_atom": 16, "magnetic_order": "antiferromagnetic"}, "notes_on_the_results": {"notes": ["Every transition is moved up by 0.77 eV, which makes the least direct gap 1.24 eV, as in HSE06. The band gap in HSE06 is 1.15 eV, and without phonons nothing is absorbed between the two.", "The transition across r²SCAN's least direct gap, at a point near k = (0.48, 0.5, 0.2), is weak: its Kane energy 2|p|²/m is 0.15 eV, as a mean over polarisations. No transition at that point up to 3.0 eV higher has a mean Kane energy of 1 eV. But absorption is strong just above that gap, so the transition across the least direct gap doesn't describe the edge.", "The polarisations' onsets lie close together: their spread, from where one reaches 1 per μm to where all do, is 0.01 eV.", "Up to 8 eV, the mean ε₂, smoothed by 0.1 eV, has a peak of 20 at 1.4 eV.", "Light of 589 nm lies above the direct gap, so the index there is the real part of a complex one, which we haven't tested and which can change fast with the wavelength. The mean index doesn't rise from 656 nm to 486, where it is 2.08 and 1.08, so it has no Abbe number.", "The mean indices, the absorption, its onsets and the efficiency are from n and k averaged over the three principal polarisations, whose permittivities are the eigenvalues of the complex tensor. The electronic permittivity is the mean of those eigenvalues in the static limit, and so needn't be the mean index squared. At 589 nm the three polarisations have indices of 1.45, 1.68 and 1.71, and coefficients 4πk/λ of 73, 32 and 12 per μm. The principal polarisations aren't all linear here, so their indices differ from those of linear ones, which give the birefringence. Where the polarisations differ much, a real film or powder can be far from their mean, depending on its grains' size and orientation. Strong transitions at lower photon energies push at least one polarisation's ε₁ near or below zero there. Local fields and those transitions' lifetimes would move and weaken that resonance, so the values at this wavelength are only rough.", "Sunlight (AM1.5G) offers 42.4 mA/cm² above the band gap of 1.15 eV, of which a film 500 nm thick on a mirror, with no reflection at its front, absorbs 38.0 by direct transitions. With only the radiative loss of a perfect absorber with that gap, a film's efficiency would be 29.9%. That is as uncertain as the absorption near the edge.", "The shift exceeds the gap that it corrects, so the strength of the absorption near the edge is uncertain. Where that absorption is strong, the index is uncertain too, even at long wavelengths. In a magnet one shift for all transitions is crude, and those within an ion's own shell, which colour many such crystals, are missing.", "The remaining notes are on the crystal's structure and ground state.", "The crystal's relaxation moved far from the starting structure.", "Without a U, the gap in r²SCAN of a compound with moments on an open d shell can be several times too narrow."]}, "run_times": {"this_property": ["HSE06 single point with band energies (14 atoms, 30 k-points, bands at 9 k-points, spin-polarised): 1.9 min on 16 vCPUs (Intel Xeon).", "r²SCAN single point with independent-particle optics (14 atoms, 180 k-points, 90-point k-mesh for the optics, 134 bands, k·p interpolation between the k-points, spin-polarised): 72 s on 16 vCPUs (AMD EPYC).", "r²SCAN single point with independent-particle optics (14 atoms, 180 k-points, 1 k-point for the optics, 17 empty bands, spin-polarised): 77 s on 16 vCPUs (AMD EPYC).", "Together these used 69 vCPU-minutes."]}}